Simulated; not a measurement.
{"formula": "SrCN2", "space_group": "R-3m", "property": "refractive index and optical absorption", "method": {"name": "r²SCAN by independent particles, moved to HSE06's gap, without excitons, local fields, phonons or spin–orbit coupling", "program": "dft", "known_error": "In our tests on 54 crystals with direct gaps over 1.2 eV, it missed the refractive index measured below the gap by 3% on average, while Abbe numbers were about a quarter too high, and absorption near the edge was often only half the measured."}, "notes": ["Local fields, which are strong in a molecule or a molecular ion, would lower the index most along its bonds, and can halve the birefringence.", "Coordinates of k are in the reciprocal axes of the conventional cell.", "The remaining notes are on the crystal's structure and ground state.", "The gap in r²SCAN is typically 20 to 30% too narrow, by our tests."], "structure": {"cell": {"a": 3.972, "c": 15.096}, "sites": [["Sr", "3a", 0, 0, 0], ["C", "3b", 0, 0, 0.5], ["N", "6c", 0, 0, 0.4185]], "relaxed_in": "r²SCAN", "starting_structure": "a measured one from the Crystallography Open Database"}, "values": {"refractive_index_at_long_wavelengths": 1.77, "electronic_permittivity": 3.15, "refractive_index_at_589_nm": 1.81, "refractive_index_at_589_nm_by_polarisation": {"across c": 1.61, "along c": 2.14}, "birefringence_at_long_wavelengths": 0.485, "birefringence_at_589_nm": 0.527, "abbe_number": 34, "onset_of_direct_absorption_at_1_per_μm_eV": 5.48, "onset_above_band_gap_eV": 1.09, "onset_of_direct_absorption_at_10_per_μm_eV": 6.0, "direct_absorption_at_589_nm_per_μm": 0, "efficiency_of_an_ideal_solar_cell_0.5_μm_thick_by_direct_absorption_percent": 0.0}, "ground_state": {"method": "r²SCAN", "program": "dft", "energy_above_hull_meV_per_atom": 0, "magnetic_order": "none"}, "notes_on_the_results": {"notes": ["Every transition is moved up by 0.87 eV, which makes the least direct gap 5.37 eV, as in HSE06. The band gap in HSE06 is 4.38 eV, and without phonons nothing is absorbed between the two.", "The transition across r²SCAN's least direct gap, at a point near k = (0.02, 0, 0.67), is weak: its Kane energy 2|p|²/m is 0.16 eV, as a mean over polarisations (0.24 across c and 0.00 along c). The first transition at that point whose mean Kane energy is 1 eV or more lies 2.37 eV higher.", "Some polarisation reaches 1 per μm at 5.38 eV, and at 5.57 eV all of them do, a spread of 0.19 eV. By axis, it is first reached at 5.38 eV across c and 5.57 eV along c.", "Up to 12 eV, the mean ε₂, smoothed, has peaks of 5.3 at 7.7 eV, 2.9 at 9.6 eV and 3.3 at 11.5 eV.", "The onsets share the error of HSE06's gap. In our tests on crystals other than halides to which it gave 4 to 6 eV, HSE06 missed 14 measured band gaps by 0.4 eV on average, nearly always too narrow, and 28 edges of absorption by as much, either way."]}, "run_times": {"this_property": ["HSE06 single point with band energies (4 atoms, 108 k-points, bands at 2 k-points): 24 s on 16 vCPUs (AMD EPYC).", "r²SCAN single point with independent-particle optics, 2 runs (4 atoms, 245 k-points): 4 s (1 k-point for the optics, 15 empty bands) and 25 s (20 empty bands) on 4 vCPUs (Intel Xeon).", "Together these used 8.3 vCPU-minutes."]}}